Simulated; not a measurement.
{"formula": "EuUTe4", "space_group": "Imm2", "property": "electric field gradients and quadrupole couplings", "method": {"name": "r²SCAN+rVV10", "program": "dft", "known_error": "In our tests on 74 crystals, none a known magnet or with a U, 83 quadrupole couplings lay typically 10% from the measured ones, but small ones can be far off, and in four salts with nearly degenerate d orbitals Fe's Mössbauer splittings were mostly 1.6 to 3 times too large."}, "notes": ["The gradients are for atoms at rest. Vzz is the tensor's principal value of largest size. A coupling is the size of eQVzz/h, for the isotope's tabulated quadrupole moment Q (Stone, IAEA, INDC(NDS)-0833, 2021). A site's number counts its element's sites in the structure's order.", "Spin–orbit coupling is left out, which can move the gradients at and beside Eu, U and Te. In our tests it moved some heavy elements' by next to nothing, and Bi's in Bi₂Se₃ by over half.", "We haven't compared a gradient at Eu with measurement, so the known error doesn't cover it.", "The gradients are those of the magnetic state, whose order, uneven filling of the orbitals or slight distortion can give a site a gradient or an asymmetry that the structure's symmetry forbids. Where it makes a site's atoms differ, the largest is given. An NQR line leaves out the hyperfine field of that order, which would split it.", "The remaining notes are on the crystal's structure and ground state.", "r²SCAN puts Eu's filled 4f levels too high, which narrows the gap of a compound of divalent Eu or closes it, and its volume can be 5% too small.", "A partly filled 5f shell has several states in r²SCAN, and a calculation can end in one that is up to 0.1 eV per atom above the lowest, with another gap and another ranking of the magnetic orders. In our tests, r²SCAN's volumes for metals with moments on uranium ran from 4% too small to 7% too large.", "DFT can miss strong correlation in the 5f bands of uranium, so the real states at the Fermi level may be quite different.", "r²SCAN+rVV10 can give a metal moments that are too large, or that the real one lacks, and can choose the wrong order."], "caution": "Some of these results are doubtful; see the notes after them.", "structure": {"cell": {"a": 4.28, "b": 6.102, "c": 14.504}, "sites": [["Eu", "2a", 0, 0, 0], ["U", "2a", 0, 0, 0.2804], ["Te", "2b", 0, 0.5, 0.3403], ["Te", "2b", 0, 0.5, 0.932], ["Te", "4d", 0, 0.2537, 0.6495]], "relaxed_in": "r²SCAN+rVV10", "starting_structure": "a calculated one, made by putting other elements into a structure from the Materials Project or the Crystallography Open Database and relaxing it with the learned potential PET-OMat"}, "values": {"sites": {"Eu": {"Vzz_1e21_V_per_m2": 1.71, "asymmetry": 0.84, "Vzz_axis": "along a", "isotope": "151Eu", "quadrupole_coupling_size_MHz": 37.3, "highest_NQR_line_MHz": 10.1}, "U": {"Vzz_1e21_V_per_m2": null}, "Te1": {"Vzz_1e21_V_per_m2": 6.74, "asymmetry": 0.36}, "Te2": {"Vzz_1e21_V_per_m2": -2.22, "asymmetry": 0.58}, "Te3": {"Vzz_1e21_V_per_m2": 54.1, "asymmetry": 0.12}}}, "ground_state": {"method": "r²SCAN+rVV10", "program": "dft", "energy_above_hull_meV_per_atom": 23, "magnetic_order": "antiferromagnetic", "kind_of_order_is_decided_in_this_method": false}, "notes_on_the_results": {"notes": ["In 10²¹ V/m², Vzz comes out as +6.06 (asymmetry 0.44) at U. That isn't given as a value, since the f shell may be partly filled, and this calculation can't be relied on for which of its orbitals are filled.", "At Eu, a coarser mesh of k-points changes the gradient by 23%.", "At Te1, Te2 and Te3, a coarser mesh of k-points may change the gradient by up to a quarter, or by 0.04 × 10²¹ V/m² where it is small.", "Where the asymmetry is near 1, Vzz's sign and axis say little.", "The remaining notes are on the crystal's structure and ground state.", "Another structure of this formula, one built by analogy with a form of BaUTe₄, in space group C2/m, lies 10 meV per atom below the crystal.", "The ground state's moments on uranium are the spins alone, without the orbital moments that spin–orbit coupling brings. The real moments on uranium, and their order, may be quite different, and in many such metals they vanish.", "The magnetic order is undecided, since the lowest states are too close to rank with confidence.", "Spin–orbit coupling takes the ground state's density of states at the Fermi level from 0.83 to 1.05 per eV per atom. So large a change may come from a sharp peak, and is then unreliable."]}, "run_times": {"this_property": ["r²SCAN+rVV10 single point with electric field gradients, 2 runs (12 atoms, spin-polarised): 2.3 min (240 k-points) and 5.0 min (528 k-points) on 16 vCPUs (Intel Xeon)."]}}